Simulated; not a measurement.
{"formula": "SrCaS2", "space_group": "R-3m", "property": "quasiparticle band gap", "method": {"name": "G₀W₀ from r²SCAN, without phonons or spin–orbit coupling, but for the values that name the coupling", "program": "dft", "known_error": "In our tests on 44 semiconductors without heavy atoms, none an oxide, G₀W₀ from r²SCAN missed the measured band gap by 0.15 eV on average, and was more often too wide."}, "notes": ["For the gap with spin–orbit coupling, each band edge is moved as the coupling moves it in r²SCAN.", "Excitons absorb light below this gap: by some tens of meV in a covalent semiconductor, by up to several tenths of an eV in an oxide, and by 1 to 4 eV where molecular ions or separate groups, such as NO₂⁻ or VO₄³⁻, hold them.", "The DFT code gives the quasiparticle levels, and our own scripts extrapolate them in plane waves and k-points and interpolate them onto a denser mesh of k-points.", "Coordinates of k are in the reciprocal axes of the conventional cell."], "structure": {"cell": {"a": 4.133, "c": 20.271}, "sites": [["Sr", "3a", 0, 0, 0], ["Ca", "3b", 0, 0, 0.5], ["S", "6c", 0, 0, 0.2455]], "relaxed_in": "r²SCAN+rVV10", "starting_structure": "a calculated one from the Alexandria database"}, "values": {"band_gap_eV": 4.34, "gap_type": "indirect", "valence_top_at": "Γ", "conduction_bottom_at": "zone-boundary point k = (0, 0.5, 1)", "least_direct_gap_eV": 5.06, "least_direct_gap_at": "zone-boundary point k = (0, 0.5, 1)", "numerical_error_eV": 0.06, "quasiparticle_weight_at_valence_top": 0.78, "quasiparticle_weight_at_conduction_bottom": 0.82, "gap_between_the_same_states_in_r²SCAN_eV": 2.81, "gap_between_the_same_states_with_bare_exchange_eV": 9.8, "band_gap_with_spin_orbit_eV": 4.32, "least_direct_gap_with_spin_orbit_eV": 5.03}, "ground_state": {"method": "r²SCAN+rVV10", "program": "dft", "energy_above_hull_meV_per_atom": 13, "band_gap_eV": 2.76, "magnetic_order": "none"}, "notes_on_the_results": {"notes": ["G₀W₀ starts from r²SCAN without rVV10, whose gap on this structure is 2.81 eV.", "On 108 k-points, with the screening and the empty bands cut off at 100 eV, G₀W₀'s gap is an unconverged 4.14 eV. Extrapolating the mesh, from 32 and 108 points, changes that by +0.01 eV. Extrapolating the basis, by runs with harder PAW files and cutoffs of up to 400 eV on a coarser mesh, and by a remainder that is fitted to higher cutoffs in small cells, changes it by +0.20 eV. The numerical error is about ±0.06 eV, mostly from the basis."]}, "run_times": {"this_property": ["G₀W₀@r²SCAN quasiparticle energies with their ground state, 6 runs (4 atoms): from 5 s (4 k-points, 243 bands, 100 eV screening cutoff) to 41 s (4 k-points, 1,832 bands, 400 eV screening cutoff) on 4 vCPUs (Intel Xeon), summing to 1.7 min.", "r²SCAN+rVV10 single point with band energies (4 atoms, 108 k-points, bands at 18 k-points): 5 s on 4 vCPUs (Intel Xeon).", "r²SCAN single point, 2 runs (4 atoms): 5 s (108 k-points) and 8 s (392 k-points) on 4 vCPUs (AMD EPYC).", "r²SCAN single point with band energies, 2 runs (4 atoms, 108 k-points): 7 s (bands at 68 k-points) and 7 s (bands at 8 k-points) on 4 vCPUs (AMD EPYC).", "r²SCAN+SOC single point with band energies (4 atoms, 108 k-points, with a search for the band edges over many further k-points): 5 s on 16 vCPUs (AMD EPYC).", "Together these used 10 vCPU-minutes."]}}